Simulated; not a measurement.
{"formula": "C3H3N3S3", "space_group": "P-1", "property": "Bader charges", "method": {"name": "r²SCAN+rVV10, with Bader's analysis of the density", "program": "our DFT code", "known_error": "In our tests on over 100 crystals, our DFT code's and VASP's mean charges of an element differed by 0.01 e in the median, and by about 0.3 e at most, in perchlorates, where our DFT code's match a calculation with all the electrons."}, "notes": ["Sites are numbered by element in the order of the structure's list, and are given only where an element's atoms differ by 0.05 e or more.", "A Bader charge is not an oxidation state: in a salt it's usually smaller, and in an alloy it also counts how the atoms share the space.", "Our own script averages the atoms' charges, and gives any maximum of the density on a bond between two like atoms of a non-metal or metalloid to those atoms.", "The remaining notes are on the crystal's structure and ground state.", "In a crystal of molecules, the gap in r²SCAN+rVV10 was typically 35 to 45% narrower than by G₀W₀ in our tests."], "caution": "The crystal's structure or ground state is in some doubt; see the notes after the results.", "structure": {"cell": {"a": 5.62, "b": 7.059, "c": 8.828, "alpha": 106.13, "beta": 91.36, "gamma": 107.83}, "sites": [["C", "2i", 0.0734, 0.2877, 0.4559], ["C", "2i", 0.0691, 0.2866, 0.1811], ["C", "2i", 0.3086, 0.9025, 0.7269], ["H", "2i", 0.2689, 0.8827, 0.9535], ["H", "2i", 0.261, 0.8832, 0.4903], ["H", "2i", 0.3681, 0.4397, 0.3552], ["N", "2i", 0.1794, 0.8348, 0.8404], ["N", "2i", 0.1744, 0.8337, 0.5797], ["N", "2i", 0.1808, 0.3499, 0.3346], ["S", "2i", 0.2278, 0.3507, 0.6346], ["S", "2i", 0.2234, 0.3493, 0.0377], ["S", "2i", 0.3962, 0.9383, 0.2355]], "relaxed_in": "r²SCAN+rVV10", "starting_structure": "a measured one from the Crystallography Open Database"}, "values": {"mean_charges_e": {"C": 0.66, "H": 0.5, "N": -1.32, "S": 0.16}, "charges_of_unlike_sites_e": {"C1": 0.68, "C2": 0.6, "C3": 0.68, "S1": 0.12, "S2": 0.24, "S3": 0.12}, "mean_basin_volumes_Å3": {"C": 7.6, "H": 2.9, "N": 12.9, "S": 29.6}}, "ground_state": {"method": "r²SCAN+rVV10", "program": "our DFT code", "energy_above_hull_meV_per_atom": 100, "magnetic_order": "none"}, "notes_on_the_results": {"notes": ["The remaining notes are on the crystal's structure and ground state.", "Learned potentials relaxed some other structures of this formula and put them higher, and DFT didn't calculate them, so one may still be lower."]}, "run_times": {"this_property": ["Our DFT code, r²SCAN+rVV10 single point with Bader charges (24 atoms, 140 k-points): 20 s on 16 vCPUs (AMD EPYC)."]}}